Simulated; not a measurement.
{"material": "amorphous B₀.₇Ca₀.₃O₁.₃₅ on GaN", "family": "amorphous insulators on GaN and silicon carbide", "design": {"channel": "GaN", "host": "B", "guest": "Ca", "share": 0.3, "nitrogen": 0}, "what": "one periodic stack of amorphous B₀.₇Ca₀.₃O₁.₃₅ and GaN(0001), with two interfaces", "formula": "Ca17Ga120B40H18N120O86", "method": "Quenched from the melt with the learned potential PET-MAD, and partly relaxed in r²SCAN with the channel's inner planes held. The barriers use this stack's line-up, HSE06 edges for the channel, and dielectric-dependent PBE0 edges for the vibrating glass. The channel is two mirrored halves, whose backs are capped with hydrogen and face each other across a gap.", "check_against_measurements": {"summary": "Barriers for holes were compared with 18 photoemission values from three groups, mostly of simple oxides on GaN. A change of insulator within one group's values was 0.63 eV off, against 1.03 eV for predicting no change, but among the metal oxides alone it was hardly better than predicting no change. Barriers for electrons failed the same check (1.6 eV off, no better than no change), and oxynitrides, the interface's own dipole and the other properties are unchecked.", "properties": {"barrier for holes": {"bar": "missed, with an error in a change of 0.63 eV, where 0.5 was allowed and predicting no change gives 1.03", "least_change_taken_as_resolved": "0.65 eV"}}, "failed": {"barrier for electrons": "an error in a change of 1.63 eV, against a bar of 0.50 and 1.60 for predicting no change"}}, "known_limit": "Against 12 measured cases on GaN and SiC, ten of this method's conduction edges were within about 0.8 eV, as often high as low. MgO's was about 3 eV too low, and that of an oxide of Al and Ti 1.5 eV too high. So a change in the barrier for electrons between insulators was no better than predicting none.", "caveats": ["By our own rule, a cell is partly crystallised if its cations' strongest Bragg peak is over half a perfect crystal's. Glassy ones have 0.15 to 0.4 of it, and some lie between.", "The hybrid's gaps of these glasses can miss those of real films by about 2 eV either way. Silica's is 9.9 eV against a measured 8.9 (Afanas'ev and Stesmans, 2000), and MgO's barriers on GaN are 2.3 eV for holes and 0.1 for electrons, against a measured 1.2 and 2.8 (Supardan and colleagues, 2019)."], "quench_ps": 14.1, "partly_crystallised": false, "strongest_bragg_peak_of_the_cations": 0.174, "barriers_ev": {"electrons": 2.323, "holes": 2.811}, "r2scan_gap_at_one_k_point_ev": 1.945, "largest_force_left_ev_angstrom": 0.214, "structure_from_learned_potential": {"lattice_angstrom": [[9.567, 5.524, 0.0], [-9.567, 5.524, 0.0], [0.0, 0.0, 51.021]], "sites_fractional": [["Ga", 0.9994, 0.5024, 0.5472], ["Ga", 0.1646, 0.8265, 0.5511], ["Ga", 0.0013, 0.0043, 0.5512], ["Ga", 0.1641, 0.332, 0.5501], ["Ga", 0.3408, 0.6711, 0.5489], ["Ga", 0.3321, 0.1653, 0.546], ["Ga", 0.5006, 0.5016, 0.5502], ["Ga", 0.6667, 0.8357, 0.548], ["Ga", 0.4994, 0.0005, 0.5498], ["Ga", 0.6624, 0.3272, 0.5517], ["Ga", 0.8227, 0.6588, 0.5517], ["Ga", 0.833, 0.169, 0.553], ["N", 0.1717, 0.667, 0.5363], ["N", 0.3284, 0.9941, 0.5368], ["N", 0.1657, 0.167, 0.5366], ["N", 0.3319, 0.4981, 0.538], ["N", 0.502, 0.8388, 0.536], ["N", 0.5007, 0.3348, 0.5371], ["N", 0.6644, 0.6676, 0.5366], ["N", 0.8361, 0.0033, 0.538], ["N", 0.6669, 0.1657, 0.5376], ["N", 0.8263, 0.4951, 0.5375], ["N", 0.9956, 0.8303, 0.5402], ["N", 0.9996, 0.3333, 0.5375], ["Ga", 0.1679, 0.6673, 0.4987], ["Ga", 0.3327, 0.9978, 0.4989], ["Ga", 0.1658, 0.1666, 0.4986], ["Ga", 0.3331, 0.4995, 0.4994], ["Ga", 0.5003, 0.8346, 0.4985], ["Ga", 0.5016, 0.3346, 0.499], ["Ga", 0.6667, 0.6667, 0.4989], ["Ga", 0.8342, 0.0014, 0.4997], ["Ga", 0.6674, 0.1669, 0.4997], ["Ga", 0.8312, 0.4989, 0.4993], ["Ga", 0.9992, 0.8328, 0.5004], ["Ga", 0.9994, 0.3324, 0.4993], ["N", 0.0, 0.5, 0.4865], ["N", 0.1667, 0.8333, 0.4865], ["N", 0.0, 0.0, 0.4865], ["N", 0.1667, 0.3333, 0.4865], ["N", 0.3333, 0.6667, 0.4865], ["N", 0.3333, 0.1667, 0.4865], ["N", 0.5, 0.5, 0.4865], ["N", 0.6667, 0.8333, 0.4865], ["N", 0.5, 0.0, 0.4865], ["N", 0.6667, 0.3333, 0.4865], ["N", 0.8333, 0.6667, 0.4865], ["N", 0.8333, 0.1667, 0.4865], ["Ga", 0.0, 0.5, 0.4481], ["Ga", 0.1667, 0.8333, 0.4481], ["Ga", 0.0, 0.0, 0.4481], ["Ga", 0.1667, 0.3333, 0.4481], ["Ga", 0.3333, 0.6667, 0.4481], ["Ga", 0.3333, 0.1667, 0.4481], ["Ga", 0.5, 0.5, 0.4481], ["Ga", 0.6667, 0.8333, 0.4481], ["Ga", 0.5, 0.0, 0.4481], ["Ga", 0.6667, 0.3333, 0.4481], ["Ga", 0.8333, 0.6667, 0.4481], ["Ga", 0.8333, 0.1667, 0.4481], ["N", 0.1667, 0.6667, 0.4356], ["N", 0.3333, 1.0, 0.4356], ["N", 0.1667, 0.1667, 0.4356], ["N", 0.3333, 0.5, 0.4356], ["N", 0.5, 0.8333, 0.4356], ["N", 0.5, 0.3333, 0.4356], ["N", 0.6667, 0.6667, 0.4356], ["N", 0.8333, 1.0, 0.4356], ["N", 0.6667, 0.1667, 0.4356], ["N", 0.8333, 0.5, 0.4356], ["N", 0.0, 0.8333, 0.4356], ["N", 1.0, 0.3333, 0.4356], ["Ga", 0.1667, 0.6667, 0.3972], ["Ga", 0.3333, 1.0, 0.3972], ["Ga", 0.1667, 0.1667, 0.3972], ["Ga", 0.3333, 0.5, 0.3972], ["Ga", 0.5, 0.8333, 0.3972], ["Ga", 0.5, 0.3333, 0.3972], ["Ga", 0.6667, 0.6667, 0.3972], ["Ga", 0.8333, 1.0, 0.3972], ["Ga", 0.6667, 0.1667, 0.3972], ["Ga", 0.8333, 0.5, 0.3972], ["Ga", 0.0, 0.8333, 0.3972], ["Ga", 1.0, 0.3333, 0.3972], ["N", 0.0, 0.5, 0.3847], ["N", 0.1667, 0.8333, 0.3847], ["N", 0.0, 0.0, 0.3847], ["N", 0.1667, 0.3333, 0.3847], ["N", 0.3333, 0.6667, 0.3847], ["N", 0.3333, 0.1667, 0.3847], ["N", 0.5, 0.5, 0.3847], ["N", 0.6667, 0.8333, 0.3847], ["N", 0.5, 0.0, 0.3847], ["N", 0.6667, 0.3333, 0.3847], ["N", 0.8333, 0.6667, 0.3847], ["N", 0.8333, 0.1667, 0.3847], ["Ga", 0.0, 0.5, 0.3463], ["Ga", 0.1667, 0.8333, 0.3463], ["Ga", 0.0, 0.0, 0.3463], ["Ga", 0.1667, 0.3333, 0.3463], ["Ga", 0.3333, 0.6667, 0.3463], ["Ga", 0.3333, 0.1667, 0.3463], ["Ga", 0.5, 0.5, 0.3463], ["Ga", 0.6667, 0.8333, 0.3463], ["Ga", 0.5, 0.0, 0.3463], ["Ga", 0.6667, 0.3333, 0.3463], ["Ga", 0.8333, 0.6667, 0.3463], ["Ga", 0.8333, 0.1667, 0.3463], ["N", 0.1667, 0.6667, 0.3338], ["N", 0.3333, 1.0, 0.3338], ["N", 0.1667, 0.1667, 0.3338], ["N", 0.3333, 0.5, 0.3338], ["N", 0.5, 0.8333, 0.3338], ["N", 0.5, 0.3333, 0.3338], ["N", 0.6667, 0.6667, 0.3338], ["N", 0.8333, 1.0, 0.3338], ["N", 0.6667, 0.1667, 0.3338], ["N", 0.8333, 0.5, 0.3338], ["N", 0.0, 0.8333, 0.3338], ["N", 1.0, 0.3333, 0.3338], ["H", 0.3333, 1.0, 0.3138], ["H", 0.1667, 0.1667, 0.3138], ["H", 0.3333, 0.5, 0.3138], ["H", 0.5, 0.8333, 0.3138], ["H", 0.6667, 0.6667, 0.3138], ["H", 0.6667, 0.1667, 0.3138], ["H", 0.8333, 0.5, 0.3138], ["H", 0.0, 0.8333, 0.3138], ["H", 1.0, 0.3333, 0.3138], ["Ga", 0.9956, 0.4964, 0.0008], ["Ga", 0.1627, 0.8247, 0.9996], ["Ga", 0.9967, 0.9941, 0.0011], ["Ga", 0.1669, 0.3333, 0.0008], ["Ga", 0.3288, 0.6642, 0.0018], ["Ga", 0.3286, 0.159, 0.9981], ["Ga", 0.4928, 0.4966, 0.9992], ["Ga", 0.666, 0.8286, 0.9996], ["Ga", 0.5018, 0.9989, 0.0004], ["Ga", 0.6666, 0.3316, 0.0008], ["Ga", 0.8318, 0.6618, 0.0008], ["Ga", 0.8338, 0.1635, 0.0024], ["N", 0.1607, 0.6608, 0.0137], ["N", 0.331, 0.9941, 0.0116], ["N", 0.1641, 0.1628, 0.012], ["N", 0.3309, 0.4994, 0.0137], ["N", 0.5009, 0.8305, 0.0122], ["N", 0.4955, 0.3282, 0.0109], ["N", 0.6619, 0.6595, 0.0125], ["N", 0.8303, 0.9943, 0.0136], ["N", 0.6665, 0.1649, 0.0133], ["N", 0.8306, 0.498, 0.0136], ["N", 0.0007, 0.8295, 0.0131], ["N", 0.0011, 0.333, 0.0133], ["Ga", 0.1656, 0.666, 0.0513], ["Ga", 0.3328, 0.9993, 0.0502], ["Ga", 0.1665, 0.1661, 0.0505], ["Ga", 0.3333, 0.5, 0.0513], ["Ga", 0.5009, 0.8331, 0.0507], ["Ga", 0.4991, 0.3327, 0.05], ["Ga", 0.6658, 0.6656, 0.0506], ["Ga", 0.8328, 0.9987, 0.0513], ["Ga", 0.6666, 0.1665, 0.0512], ["Ga", 0.8333, 0.5003, 0.0513], ["Ga", 0.0005, 0.8327, 0.051], ["Ga", 0.0009, 0.334, 0.0512], ["N", 0.0, 0.5, 0.0634], ["N", 0.1667, 0.8333, 0.0634], ["N", 0.0, 0.0, 0.0634], ["N", 0.1667, 0.3333, 0.0634], ["N", 0.3333, 0.6667, 0.0634], ["N", 0.3333, 0.1667, 0.0634], ["N", 0.5, 0.5, 0.0634], ["N", 0.6667, 0.8333, 0.0634], ["N", 0.5, 0.0, 0.0634], ["N", 0.6667, 0.3333, 0.0634], ["N", 0.8333, 0.6667, 0.0634], ["N", 0.8333, 0.1667, 0.0634], ["Ga", 0.0, 0.5, 0.1018], ["Ga", 0.1667, 0.8333, 0.1018], ["Ga", 0.0, 0.0, 0.1018], ["Ga", 0.1667, 0.3333, 0.1018], ["Ga", 0.3333, 0.6667, 0.1018], ["Ga", 0.3333, 0.1667, 0.1018], ["Ga", 0.5, 0.5, 0.1018], ["Ga", 0.6667, 0.8333, 0.1018], ["Ga", 0.5, 0.0, 0.1018], ["Ga", 0.6667, 0.3333, 0.1018], ["Ga", 0.8333, 0.6667, 0.1018], ["Ga", 0.8333, 0.1667, 0.1018], ["N", 0.1667, 0.6667, 0.1144], ["N", 0.3333, 1.0, 0.1144], ["N", 0.1667, 0.1667, 0.1144], ["N", 0.3333, 0.5, 0.1144], ["N", 0.5, 0.8333, 0.1144], ["N", 0.5, 0.3333, 0.1144], ["N", 0.6667, 0.6667, 0.1144], ["N", 0.8333, 1.0, 0.1144], ["N", 0.6667, 0.1667, 0.1144], ["N", 0.8333, 0.5, 0.1144], ["N", 0.0, 0.8333, 0.1144], ["N", 1.0, 0.3333, 0.1144], ["Ga", 0.1667, 0.6667, 0.1527], ["Ga", 0.3333, 1.0, 0.1527], ["Ga", 0.1667, 0.1667, 0.1527], ["Ga", 0.3333, 0.5, 0.1527], ["Ga", 0.5, 0.8333, 0.1527], ["Ga", 0.5, 0.3333, 0.1527], ["Ga", 0.6667, 0.6667, 0.1527], ["Ga", 0.8333, 1.0, 0.1527], ["Ga", 0.6667, 0.1667, 0.1527], ["Ga", 0.8333, 0.5, 0.1527], ["Ga", 0.0, 0.8333, 0.1527], ["Ga", 1.0, 0.3333, 0.1527], ["N", 0.0, 0.5, 0.1653], ["N", 0.1667, 0.8333, 0.1653], ["N", 0.0, 0.0, 0.1653], ["N", 0.1667, 0.3333, 0.1653], ["N", 0.3333, 0.6667, 0.1653], ["N", 0.3333, 0.1667, 0.1653], ["N", 0.5, 0.5, 0.1653], ["N", 0.6667, 0.8333, 0.1653], ["N", 0.5, 0.0, 0.1653], ["N", 0.6667, 0.3333, 0.1653], ["N", 0.8333, 0.6667, 0.1653], ["N", 0.8333, 0.1667, 0.1653], ["Ga", 0.0, 0.5, 0.2036], ["Ga", 0.1667, 0.8333, 0.2036], ["Ga", 0.0, 0.0, 0.2036], ["Ga", 0.1667, 0.3333, 0.2036], ["Ga", 0.3333, 0.6667, 0.2036], ["Ga", 0.3333, 0.1667, 0.2036], ["Ga", 0.5, 0.5, 0.2036], ["Ga", 0.6667, 0.8333, 0.2036], ["Ga", 0.5, 0.0, 0.2036], ["Ga", 0.6667, 0.3333, 0.2036], ["Ga", 0.8333, 0.6667, 0.2036], ["Ga", 0.8333, 0.1667, 0.2036], ["N", 0.1667, 0.6667, 0.2162], ["N", 0.3333, 1.0, 0.2162], ["N", 0.1667, 0.1667, 0.2162], ["N", 0.3333, 0.5, 0.2162], ["N", 0.5, 0.8333, 0.2162], ["N", 0.5, 0.3333, 0.2162], ["N", 0.6667, 0.6667, 0.2162], ["N", 0.8333, 1.0, 0.2162], ["N", 0.6667, 0.1667, 0.2162], ["N", 0.8333, 0.5, 0.2162], ["N", 0.0, 0.8333, 0.2162], ["N", 1.0, 0.3333, 0.2162], ["H", 0.3333, 1.0, 0.2362], ["H", 0.1667, 0.1667, 0.2362], ["H", 0.3333, 0.5, 0.2362], ["H", 0.5, 0.8333, 0.2362], ["H", 0.6667, 0.6667, 0.2362], ["H", 0.6667, 0.1667, 0.2362], ["H", 0.8333, 0.5, 0.2362], ["H", 0.0, 0.8333, 0.2362], ["H", 1.0, 0.3333, 0.2362], ["O", 0.3318, 0.9388, 0.8112], ["O", 0.782, 0.7903, 0.8662], ["O", 0.9818, 0.199, 0.6401], ["O", 0.4491, 0.4924, 0.9642], ["Ca", 0.5263, 0.9629, 0.7527], ["Ca", 0.8798, 0.0994, 0.802], ["O", 0.485, 0.0186, 0.5862], ["O", 0.9586, 0.4791, 0.9648], ["O", 0.7982, 0.7403, 0.9107], ["O", 0.8354, 0.4972, 0.7131], ["O", 0.3514, 0.1461, 0.5817], ["B", 0.952, 0.1938, 0.6642], ["B", 0.5061, 0.2191, 0.7405], ["O", 0.1575, 0.7824, 0.9637], ["O", 0.167, 0.9428, 0.7808], ["B", 0.1348, 0.1792, 0.596], ["O", 0.3516, 0.0461, 0.8526], ["B", 0.5438, 0.9988, 0.6517], ["Ca", 0.361, 0.6579, 0.782], ["Ca", 0.5161, 0.3817, 0.8614], ["O", 0.8339, 0.2909, 0.9343], ["O", 0.4191, 0.6726, 0.9089], ["O", 0.3034, 0.6726, 0.9665], ["O", 0.9164, 0.1877, 0.6876], ["Ca", 0.9706, 0.6936, 0.9242], ["B", 0.7835, 0.5718, 0.8312], ["Ca", 0.6711, 0.839, 0.9192], ["B", 0.372, 0.7562, 0.9198], ["O", 0.411, 0.2093, 0.758], ["O", 0.8325, 0.9276, 0.8275], ["O", 0.8435, 0.6987, 0.9649], ["O", 0.8447, 0.1838, 0.588], ["B", 0.8873, 0.3584, 0.9095], ["B", 0.8604, 0.7785, 0.8864], ["O", 0.8771, 0.1754, 0.9679], ["O", 0.521, 0.7659, 0.6228], ["O", 0.5165, 0.5107, 0.5863], ["Ca", 0.8218, 0.3646, 0.8598], ["O", 0.2798, 0.8085, 0.7705], ["Ca", 0.3423, 0.8306, 0.6164], ["Ca", 0.1853, 0.1165, 0.7437], ["B", 0.7986, 0.4681, 0.6867], ["O", 0.869, 0.5826, 0.6706], ["O", 0.3087, 0.4375, 0.9257], ["O", 0.7969, 0.6894, 0.7594], ["O", 0.6244, 0.3603, 0.7366], ["O", 0.7525, 0.1213, 0.7685], ["O", 0.8053, 0.0602, 0.9269], ["O", 0.3832, 0.4857, 0.8817], ["B", 0.779, 0.247, 0.7607], ["O", 0.1636, 0.7824, 0.5864], ["B", 0.0273, 0.2589, 0.8868], ["B", 0.4719, 0.9395, 0.8162], ["Ca", 0.4313, 0.526, 0.6291], ["O", 0.399, 0.0441, 0.9326], ["O", 0.1697, 0.0129, 0.8246], ["B", 0.261, 0.3671, 0.8712], ["O", 0.2151, 0.0769, 0.9195], ["O", 0.8835, 0.4565, 0.6341], ["B", 0.9051, 0.7838, 0.6333], ["O", 0.863, 0.8676, 0.6355], ["Ca", 0.7943, 0.0075, 0.615], ["B", 0.1084, 0.6443, 0.5957], ["B", 0.6448, 0.5461, 0.5986], ["O", 0.1611, 0.6189, 0.6174], ["O", 0.7026, 0.338, 0.6793], ["Ca", 0.0693, 0.1369, 0.9382], ["B", 0.3669, 0.5305, 0.906], ["B", 0.4992, 0.0971, 0.8527], ["O", 0.6303, 0.5142, 0.6247], ["O", 0.671, 0.0886, 0.6472], ["O", 0.3966, 0.6996, 0.5837], ["O", 0.6122, 0.2749, 0.587], ["O", 0.5804, 0.6732, 0.7176], ["B", 0.8369, 0.8199, 0.9632], ["B", 0.2516, 0.8882, 0.7844], ["Ca", 0.653, 0.326, 0.6349], ["B", 0.4704, 0.9853, 0.9421], ["O", 0.2545, 0.2584, 0.7077], ["O", 0.2908, 0.1332, 0.963], ["B", 0.808, 0.8109, 0.839], ["O", 0.0306, 0.147, 0.8944], ["O", 0.3414, 0.408, 0.6672], ["B", 0.3023, 0.0852, 0.9386], ["B", 0.3217, 0.4304, 0.9531], ["O", 0.9126, 0.2802, 0.8914], ["B", 0.1327, 0.0213, 0.798], ["O", 0.7043, 0.3354, 0.9657], ["O", 0.0336, 0.0529, 0.5869], ["O", 0.6537, 0.8377, 0.5839], ["O", 0.7101, 0.8172, 0.9643], ["O", 0.5128, 0.115, 0.7279], ["Ca", 0.6311, 0.4788, 0.7742], ["B", 0.8862, 0.8003, 0.7483], ["Ca", 0.9997, 0.3731, 0.6115], ["O", 0.5398, 0.0193, 0.8375], ["B", 0.3275, 0.1591, 0.6079], ["O", 0.2355, 0.715, 0.9261], ["Ca", 0.6941, 0.1402, 0.6969], ["O", 0.0065, 0.5307, 0.5822], ["O", 0.4598, 0.7349, 0.7416], ["B", 0.2281, 0.7205, 0.9539], ["O", 0.894, 0.4772, 0.9045], ["O", 0.3039, 0.4877, 0.8121], ["O", 0.1393, 0.3722, 0.8748], ["O", 0.8041, 0.6999, 0.8242], ["O", 0.7437, 0.513, 0.855], ["O", 0.5061, 0.8721, 0.8], ["B", 0.3903, 0.4459, 0.8137], ["B", 0.818, 0.3806, 0.8036], ["B", 0.5256, 0.7646, 0.5962], ["O", 0.0841, 0.1001, 0.7894], ["O", 0.4193, 0.9209, 0.6579], ["O", 0.7976, 0.4935, 0.8105], ["O", 0.2255, 0.1818, 0.6164], ["O", 0.7704, 0.6123, 0.586], ["O", 0.4317, 0.1468, 0.6204], ["O", 0.4805, 0.8875, 0.9249], ["B", 0.5609, 0.7896, 0.7191], ["O", 0.859, 0.3109, 0.8192], ["B", 0.503, 0.6295, 0.7409], ["O", 0.977, 0.9169, 0.7393], ["B", 0.7524, 0.3852, 0.7279], ["O", 0.2778, 0.268, 0.8606], ["Ca", 0.1454, 0.043, 0.8771], ["B", 0.8279, 0.1579, 0.9433], ["B", 0.9037, 0.5726, 0.6453], ["B", 0.8322, 0.3774, 0.9568], ["O", 0.7843, 0.3508, 0.7774], ["O", 0.1637, 0.3084, 0.587], ["B", 0.4935, 0.1462, 0.5924], ["O", 0.5841, 0.214, 0.8648], ["O", 0.9592, 0.7042, 0.6318], ["O", 0.9609, 0.9478, 0.9652], ["O", 0.1947, 0.3439, 0.9648], ["B", 0.2979, 0.3321, 0.6873], ["O", 0.6128, 0.9178, 0.7118], ["O", 0.5331, 0.0039, 0.9653], ["O", 0.9969, 0.8129, 0.8842], ["O", 0.4736, 0.5443, 0.7607], ["O", 0.7964, 0.2901, 0.7347], ["B", 0.2814, 0.999, 0.8297], ["O", 0.4863, 0.4156, 0.8164]]}, "structure_after_r2scan": {"lattice_angstrom": [[9.567, 5.524, 0.0], [-9.567, 5.524, 0.0], [0.0, 0.0, 51.021]], "sites_fractional": [["Ga", 0.0006, 0.5025, 0.5472], ["Ga", 0.1668, 0.8259, 0.5512], ["Ga", 0.0034, 0.0046, 0.5508], ["Ga", 0.1654, 0.3323, 0.5499], ["Ga", 0.3431, 0.6715, 0.549], ["Ga", 0.3338, 0.1653, 0.5461], ["Ga", 0.5018, 0.5008, 0.5499], ["Ga", 0.6683, 0.8354, 0.5471], ["Ga", 0.5009, 0.0019, 0.5501], ["Ga", 0.6641, 0.3279, 0.5517], ["Ga", 0.8235, 0.6588, 0.5517], ["Ga", 0.8334, 0.1679, 0.5526], ["N", 0.1733, 0.6666, 0.5363], ["N", 0.3298, 0.994, 0.537], ["N", 0.1676, 0.1677, 0.5366], ["N", 0.3334, 0.4984, 0.538], ["N", 0.5032, 0.84, 0.536], ["N", 0.5022, 0.3345, 0.537], ["N", 0.6654, 0.6669, 0.5363], ["N", 0.8382, 0.0033, 0.5377], ["N", 0.6678, 0.1661, 0.5375], ["N", 0.828, 0.496, 0.5376], ["N", 0.9976, 0.8301, 0.5404], ["N", 0.0006, 0.3333, 0.5376], ["Ga", 0.1682, 0.6672, 0.4987], ["Ga", 0.3329, 0.9978, 0.499], ["Ga", 0.1662, 0.1669, 0.4986], ["Ga", 0.3332, 0.4995, 0.4994], ["Ga", 0.5002, 0.8349, 0.4984], ["Ga", 0.5018, 0.3346, 0.499], ["Ga", 0.6668, 0.6664, 0.4988], ["Ga", 0.8346, 0.0016, 0.4994], ["Ga", 0.6673, 0.1668, 0.4996], ["Ga", 0.8312, 0.499, 0.4994], ["Ga", 0.9994, 0.8326, 0.5004], ["Ga", 0.9996, 0.3325, 0.4994], ["N", 0.0, 0.5, 0.4865], ["N", 0.1667, 0.8333, 0.4865], ["N", 0.0, 0.0, 0.4865], ["N", 0.1667, 0.3333, 0.4865], ["N", 0.3333, 0.6667, 0.4865], ["N", 0.3333, 0.1667, 0.4865], ["N", 0.5, 0.5, 0.4865], ["N", 0.6667, 0.8333, 0.4865], ["N", 0.5, 0.0, 0.4865], ["N", 0.6667, 0.3333, 0.4865], ["N", 0.8333, 0.6667, 0.4865], ["N", 0.8333, 0.1667, 0.4865], ["Ga", 0.0, 0.5, 0.4481], ["Ga", 0.1667, 0.8333, 0.4481], ["Ga", 0.0, 0.0, 0.4481], ["Ga", 0.1667, 0.3333, 0.4481], ["Ga", 0.3333, 0.6667, 0.4481], ["Ga", 0.3333, 0.1667, 0.4481], ["Ga", 0.5, 0.5, 0.4481], ["Ga", 0.6667, 0.8333, 0.4481], ["Ga", 0.5, 0.0, 0.4481], ["Ga", 0.6667, 0.3333, 0.4481], ["Ga", 0.8333, 0.6667, 0.4481], ["Ga", 0.8333, 0.1667, 0.4481], ["N", 0.1667, 0.6667, 0.4356], ["N", 0.3333, 1.0, 0.4356], ["N", 0.1667, 0.1667, 0.4356], ["N", 0.3333, 0.5, 0.4356], ["N", 0.5, 0.8333, 0.4356], ["N", 0.5, 0.3333, 0.4356], ["N", 0.6667, 0.6667, 0.4356], ["N", 0.8333, 1.0, 0.4356], ["N", 0.6667, 0.1667, 0.4356], ["N", 0.8333, 0.5, 0.4356], ["N", 0.0, 0.8333, 0.4356], ["N", 1.0, 0.3333, 0.4356], ["Ga", 0.1667, 0.6667, 0.3972], ["Ga", 0.3333, 1.0, 0.3972], ["Ga", 0.1667, 0.1667, 0.3972], ["Ga", 0.3333, 0.5, 0.3972], ["Ga", 0.5, 0.8333, 0.3972], ["Ga", 0.5, 0.3333, 0.3972], ["Ga", 0.6667, 0.6667, 0.3972], ["Ga", 0.8333, 1.0, 0.3972], ["Ga", 0.6667, 0.1667, 0.3972], ["Ga", 0.8333, 0.5, 0.3972], ["Ga", 0.0, 0.8333, 0.3972], ["Ga", 1.0, 0.3333, 0.3972], ["N", 0.0, 0.5, 0.3847], ["N", 0.1667, 0.8333, 0.3847], ["N", 0.0, 0.0, 0.3847], ["N", 0.1667, 0.3333, 0.3847], ["N", 0.3333, 0.6667, 0.3847], ["N", 0.3333, 0.1667, 0.3847], ["N", 0.5, 0.5, 0.3847], ["N", 0.6667, 0.8333, 0.3847], ["N", 0.5, 0.0, 0.3847], ["N", 0.6667, 0.3333, 0.3847], ["N", 0.8333, 0.6667, 0.3847], ["N", 0.8333, 0.1667, 0.3847], ["Ga", 0.0, 0.5, 0.3463], ["Ga", 0.1667, 0.8333, 0.3463], ["Ga", 0.0, 0.0, 0.3463], ["Ga", 0.1667, 0.3333, 0.3463], ["Ga", 0.3333, 0.6667, 0.3463], ["Ga", 0.3333, 0.1667, 0.3463], ["Ga", 0.5, 0.5, 0.3463], ["Ga", 0.6667, 0.8333, 0.3463], ["Ga", 0.5, 0.0, 0.3463], ["Ga", 0.6667, 0.3333, 0.3463], ["Ga", 0.8333, 0.6667, 0.3463], ["Ga", 0.8333, 0.1667, 0.3463], ["N", 0.1667, 0.6667, 0.3338], ["N", 0.3333, 1.0, 0.3338], ["N", 0.1667, 0.1667, 0.3338], ["N", 0.3333, 0.5, 0.3338], ["N", 0.5, 0.8333, 0.3338], ["N", 0.5, 0.3333, 0.3338], ["N", 0.6667, 0.6667, 0.3338], ["N", 0.8333, 1.0, 0.3338], ["N", 0.6667, 0.1667, 0.3338], ["N", 0.8333, 0.5, 0.3338], ["N", 0.0, 0.8333, 0.3338], ["N", 1.0, 0.3333, 0.3338], ["H", 0.3333, 1.0, 0.3138], ["H", 0.1667, 0.1667, 0.3138], ["H", 0.3333, 0.5, 0.3138], ["H", 0.5, 0.8333, 0.3138], ["H", 0.6667, 0.6667, 0.3138], ["H", 0.6667, 0.1667, 0.3138], ["H", 0.8333, 0.5, 0.3138], ["H", 0.0, 0.8333, 0.3138], ["H", 1.0, 0.3333, 0.3138], ["Ga", 0.9971, 0.5014, 0.0013], ["Ga", 0.165, 0.8297, 0.0004], ["Ga", 0.9983, 0.9974, 0.0007], ["Ga", 0.1693, 0.3384, 0.0007], ["Ga", 0.3312, 0.669, 0.0017], ["Ga", 0.3294, 0.1631, 0.9974], ["Ga", 0.4947, 0.5007, 0.9992], ["Ga", 0.6678, 0.8328, 0.9991], ["Ga", 0.5026, 0.0041, 0.0004], ["Ga", 0.6678, 0.3359, 0.0009], ["Ga", 0.8326, 0.6662, 0.0008], ["Ga", 0.8355, 0.1678, 0.0017], ["N", 0.1632, 0.6651, 0.0138], ["N", 0.3323, 0.9994, 0.0117], ["N", 0.1654, 0.1668, 0.0116], ["N", 0.3329, 0.5039, 0.0136], ["N", 0.5032, 0.836, 0.0119], ["N", 0.4961, 0.3314, 0.0107], ["N", 0.6631, 0.6641, 0.0123], ["N", 0.8324, 0.9991, 0.013], ["N", 0.6687, 0.1691, 0.0131], ["N", 0.8318, 0.5026, 0.0138], ["N", 0.002, 0.8333, 0.0131], ["N", 0.0024, 0.3366, 0.013], ["Ga", 0.1659, 0.6664, 0.0515], ["Ga", 0.333, 0.0002, 0.0504], ["Ga", 0.1666, 0.1665, 0.0504], ["Ga", 0.3334, 0.5005, 0.0513], ["Ga", 0.5013, 0.8339, 0.0506], ["Ga", 0.499, 0.333, 0.05], ["Ga", 0.6658, 0.6661, 0.0506], ["Ga", 0.833, 0.9994, 0.051], ["Ga", 0.667, 0.167, 0.0511], ["Ga", 0.8333, 0.5008, 0.0515], ["Ga", 0.0005, 0.8332, 0.0511], ["Ga", 0.0009, 0.3343, 0.0511], ["N", 0.0, 0.5, 0.0634], ["N", 0.1667, 0.8333, 0.0634], ["N", 0.0, 0.0, 0.0634], ["N", 0.1667, 0.3333, 0.0634], ["N", 0.3333, 0.6667, 0.0634], ["N", 0.3333, 0.1667, 0.0634], ["N", 0.5, 0.5, 0.0634], ["N", 0.6667, 0.8333, 0.0634], ["N", 0.5, 0.0, 0.0634], ["N", 0.6667, 0.3333, 0.0634], ["N", 0.8333, 0.6667, 0.0634], ["N", 0.8333, 0.1667, 0.0634], ["Ga", 0.0, 0.5, 0.1018], ["Ga", 0.1667, 0.8333, 0.1018], ["Ga", 0.0, 0.0, 0.1018], ["Ga", 0.1667, 0.3333, 0.1018], ["Ga", 0.3333, 0.6667, 0.1018], ["Ga", 0.3333, 0.1667, 0.1018], ["Ga", 0.5, 0.5, 0.1018], ["Ga", 0.6667, 0.8333, 0.1018], ["Ga", 0.5, 0.0, 0.1018], ["Ga", 0.6667, 0.3333, 0.1018], ["Ga", 0.8333, 0.6667, 0.1018], ["Ga", 0.8333, 0.1667, 0.1018], ["N", 0.1667, 0.6667, 0.1144], ["N", 0.3333, 1.0, 0.1144], ["N", 0.1667, 0.1667, 0.1144], ["N", 0.3333, 0.5, 0.1144], ["N", 0.5, 0.8333, 0.1144], ["N", 0.5, 0.3333, 0.1144], ["N", 0.6667, 0.6667, 0.1144], ["N", 0.8333, 1.0, 0.1144], ["N", 0.6667, 0.1667, 0.1144], ["N", 0.8333, 0.5, 0.1144], ["N", 0.0, 0.8333, 0.1144], ["N", 1.0, 0.3333, 0.1144], ["Ga", 0.1667, 0.6667, 0.1527], ["Ga", 0.3333, 1.0, 0.1527], ["Ga", 0.1667, 0.1667, 0.1527], ["Ga", 0.3333, 0.5, 0.1527], ["Ga", 0.5, 0.8333, 0.1527], ["Ga", 0.5, 0.3333, 0.1527], ["Ga", 0.6667, 0.6667, 0.1527], ["Ga", 0.8333, 1.0, 0.1527], ["Ga", 0.6667, 0.1667, 0.1527], ["Ga", 0.8333, 0.5, 0.1527], ["Ga", 0.0, 0.8333, 0.1527], ["Ga", 1.0, 0.3333, 0.1527], ["N", 0.0, 0.5, 0.1653], ["N", 0.1667, 0.8333, 0.1653], ["N", 0.0, 0.0, 0.1653], ["N", 0.1667, 0.3333, 0.1653], ["N", 0.3333, 0.6667, 0.1653], ["N", 0.3333, 0.1667, 0.1653], ["N", 0.5, 0.5, 0.1653], ["N", 0.6667, 0.8333, 0.1653], ["N", 0.5, 0.0, 0.1653], ["N", 0.6667, 0.3333, 0.1653], ["N", 0.8333, 0.6667, 0.1653], ["N", 0.8333, 0.1667, 0.1653], ["Ga", 0.0, 0.5, 0.2036], ["Ga", 0.1667, 0.8333, 0.2036], ["Ga", 0.0, 0.0, 0.2036], ["Ga", 0.1667, 0.3333, 0.2036], ["Ga", 0.3333, 0.6667, 0.2036], ["Ga", 0.3333, 0.1667, 0.2036], ["Ga", 0.5, 0.5, 0.2036], ["Ga", 0.6667, 0.8333, 0.2036], ["Ga", 0.5, 0.0, 0.2036], ["Ga", 0.6667, 0.3333, 0.2036], ["Ga", 0.8333, 0.6667, 0.2036], ["Ga", 0.8333, 0.1667, 0.2036], ["N", 0.1667, 0.6667, 0.2162], ["N", 0.3333, 1.0, 0.2162], ["N", 0.1667, 0.1667, 0.2162], ["N", 0.3333, 0.5, 0.2162], ["N", 0.5, 0.8333, 0.2162], ["N", 0.5, 0.3333, 0.2162], ["N", 0.6667, 0.6667, 0.2162], ["N", 0.8333, 1.0, 0.2162], ["N", 0.6667, 0.1667, 0.2162], ["N", 0.8333, 0.5, 0.2162], ["N", 0.0, 0.8333, 0.2162], ["N", 1.0, 0.3333, 0.2162], ["H", 0.3333, 1.0, 0.2362], ["H", 0.1667, 0.1667, 0.2362], ["H", 0.3333, 0.5, 0.2362], ["H", 0.5, 0.8333, 0.2362], ["H", 0.6667, 0.6667, 0.2362], ["H", 0.6667, 0.1667, 0.2362], ["H", 0.8333, 0.5, 0.2362], ["H", 0.0, 0.8333, 0.2362], ["H", 1.0, 0.3333, 0.2362], ["O", 0.382, 0.0122, 0.8128], ["O", 0.8175, 0.8713, 0.8748], ["O", 0.9547, 0.1886, 0.641], ["O", 0.4542, 0.5025, 0.9641], ["Ca", 0.5854, 0.0357, 0.759], ["Ca", 0.948, 0.199, 0.8121], ["O", 0.4908, 0.0235, 0.5868], ["O", 0.9628, 0.4964, 0.9653], ["O", 0.8358, 0.796, 0.9171], ["O", 0.8787, 0.5552, 0.716], ["O", 0.3522, 0.1492, 0.5816], ["B", 0.9493, 0.2163, 0.6649], ["B", 0.5481, 0.2895, 0.7455], ["O", 0.1673, 0.7963, 0.9642], ["O", 0.2112, 0.0111, 0.7834], ["B", 0.138, 0.1804, 0.5959], ["O", 0.4122, 0.1346, 0.8529], ["B", 0.4983, 0.0149, 0.6612], ["Ca", 0.3831, 0.7136, 0.783], ["Ca", 0.5205, 0.4108, 0.8623], ["O", 0.8405, 0.3156, 0.934], ["O", 0.431, 0.6996, 0.9086], ["O", 0.3121, 0.6845, 0.9662], ["O", 0.9388, 0.2459, 0.6881], ["Ca", 0.9949, 0.7305, 0.9291], ["B", 0.8047, 0.6553, 0.8382], ["Ca", 0.6809, 0.8677, 0.918], ["B", 0.3832, 0.7813, 0.9199], ["O", 0.4502, 0.2844, 0.7617], ["O", 0.9243, 0.0336, 0.8398], ["O", 0.8434, 0.7067, 0.9652], ["O", 0.8447, 0.1773, 0.5876], ["B", 0.8963, 0.3945, 0.9108], ["B", 0.892, 0.834, 0.8926], ["O", 0.8755, 0.1874, 0.9667], ["O", 0.5316, 0.7752, 0.6223], ["O", 0.5174, 0.5093, 0.5859], ["Ca", 0.8708, 0.4747, 0.8636], ["O", 0.3294, 0.8846, 0.7719], ["Ca", 0.3501, 0.8322, 0.617], ["Ca", 0.2183, 0.1653, 0.7467], ["B", 0.836, 0.5192, 0.6899], ["O", 0.9214, 0.6155, 0.6716], ["O", 0.3157, 0.4664, 0.9262], ["O", 0.8361, 0.7361, 0.7646], ["O", 0.6651, 0.4304, 0.7402], ["O", 0.7992, 0.2062, 0.779], ["O", 0.812, 0.0891, 0.924], ["O", 0.39, 0.5111, 0.8822], ["B", 0.8138, 0.3262, 0.7703], ["O", 0.1737, 0.7801, 0.5863], ["B", 0.0438, 0.3131, 0.8868], ["B", 0.5139, 0.9997, 0.8187], ["Ca", 0.4246, 0.5301, 0.6267], ["O", 0.4056, 0.0707, 0.9301], ["O", 0.2116, 0.0712, 0.8275], ["B", 0.2678, 0.4058, 0.8693], ["O", 0.2296, 0.1174, 0.9171], ["O", 0.8829, 0.4505, 0.6371], ["B", 0.9205, 0.7778, 0.6307], ["O", 0.8813, 0.8635, 0.6334], ["Ca", 0.8109, 0.9977, 0.6125], ["B", 0.1161, 0.6419, 0.5956], ["B", 0.6455, 0.5495, 0.5988], ["O", 0.1693, 0.6128, 0.6169], ["O", 0.7232, 0.3961, 0.6842], ["Ca", 0.0726, 0.1546, 0.939], ["B", 0.3754, 0.5567, 0.9066], ["B", 0.5577, 0.1726, 0.8531], ["O", 0.6292, 0.5216, 0.625], ["O", 0.6168, 0.1256, 0.6621], ["O", 0.4026, 0.7006, 0.5838], ["O", 0.619, 0.2807, 0.5871], ["O", 0.6419, 0.7539, 0.7237], ["B", 0.8379, 0.8287, 0.9619], ["B", 0.2998, 0.9608, 0.7866], ["Ca", 0.6485, 0.3407, 0.6407], ["B", 0.4713, 0.0092, 0.9412], ["O", 0.2754, 0.2916, 0.7094], ["O", 0.2883, 0.1415, 0.9621], ["B", 0.8606, 0.9019, 0.8483], ["O", 0.0569, 0.2107, 0.8967], ["O", 0.3419, 0.4165, 0.6659], ["B", 0.3086, 0.1115, 0.9367], ["B", 0.3268, 0.4475, 0.9533], ["O", 0.9289, 0.3339, 0.8904], ["B", 0.1729, 0.0841, 0.8012], ["O", 0.7071, 0.3503, 0.9656], ["O", 0.0353, 0.0541, 0.5868], ["O", 0.6589, 0.8382, 0.5829], ["O", 0.7127, 0.8301, 0.9634], ["O", 0.5583, 0.1824, 0.735], ["Ca", 0.6499, 0.5321, 0.7783], ["B", 0.923, 0.8467, 0.753], ["Ca", 0.9921, 0.3683, 0.6111], ["O", 0.5884, 0.0839, 0.839], ["B", 0.3323, 0.1634, 0.6076], ["O", 0.2462, 0.7355, 0.9263], ["Ca", 0.7269, 0.2087, 0.7018], ["O", 0.0091, 0.5305, 0.5823], ["O", 0.5056, 0.807, 0.745], ["B", 0.2384, 0.7352, 0.9543], ["O", 0.9051, 0.5174, 0.9084], ["O", 0.3146, 0.5292, 0.8109], ["O", 0.1494, 0.4187, 0.8718], ["O", 0.8419, 0.7903, 0.8321], ["O", 0.7424, 0.5857, 0.8601], ["O", 0.5387, 0.9205, 0.8038], ["B", 0.4029, 0.4907, 0.8144], ["B", 0.8567, 0.4699, 0.8106], ["B", 0.5329, 0.7698, 0.5958], ["O", 0.1224, 0.1618, 0.793], ["O", 0.383, 0.9057, 0.6595], ["O", 0.8391, 0.5822, 0.8191], ["O", 0.2283, 0.1833, 0.6163], ["O", 0.7717, 0.6178, 0.5862], ["O", 0.4395, 0.156, 0.6203], ["O", 0.488, 0.9145, 0.924], ["B", 0.6195, 0.868, 0.7251], ["O", 0.9218, 0.4159, 0.8241], ["B", 0.5496, 0.7026, 0.7449], ["O", 0.0112, 0.9607, 0.7427], ["B", 0.7966, 0.4571, 0.7335], ["O", 0.2803, 0.3092, 0.8567], ["Ca", 0.137, 0.0875, 0.8747], ["B", 0.8327, 0.1805, 0.9419], ["B", 0.925, 0.5774, 0.6461], ["B", 0.8361, 0.3965, 0.9571], ["O", 0.7965, 0.4221, 0.7861], ["O", 0.1647, 0.3089, 0.587], ["B", 0.5045, 0.1527, 0.5935], ["O", 0.6449, 0.2906, 0.8644], ["O", 0.9709, 0.6951, 0.6288], ["O", 0.9644, 0.956, 0.9645], ["O", 0.1988, 0.3585, 0.9645], ["B", 0.3081, 0.354, 0.6876], ["O", 0.676, 0.9985, 0.719], ["O", 0.5241, 0.0224, 0.965], ["O", 0.0185, 0.851, 0.8866], ["O", 0.5074, 0.6101, 0.7637], ["O", 0.8432, 0.3709, 0.7444], ["B", 0.333, 0.0737, 0.8314], ["O", 0.5027, 0.4666, 0.8179]]}, "definitions": "The barrier for holes is the channel's valence edge less the insulator's, and that for electrons is the insulator's conduction edge less the channel's. By our own rule, the glass's valence edge passes over one filled level for every 20 anions, which in oxides usually puts it 0.2 to 0.7 eV under the highest, and with nitrogen can put it further. Its conduction edge passes over up to as many empty levels that are spread over fewer than ten atoms.", "run_times": ["r²SCAN and HSE06 on the channel's crystal (4 atoms): 11 s on 16 vCPUs (Intel Xeon).", "melt, quench and vibrations of the glass with PET-MAD, 6 runs (127 atoms): 3,410 to 4,682 s each on 4 vCPUs (AMD EPYC).", "r²SCAN relaxation of the glass in the DFT code, 6 runs (127 atoms): 253 to 1,077 s each on 16 vCPUs (AMD EPYC, Intel Xeon).", "levels of the glass in the DFT code, once with HSE06 and twice with dielectric-dependent PBE0, 6 runs (127 atoms): 277 to 637 s each on 16 vCPUs (AMD EPYC, Intel Xeon).", "melt and quench of the insulator on the channel with PET-MAD, 10 runs (311 atoms): 956 to 3,292 s each on 16 vCPUs (AMD EPYC, Intel Xeon).", "r²SCAN relaxation of the stack in the DFT code, 10 runs (401 atoms): 526 to 1,733 s each on 16 vCPUs (AMD EPYC, Intel Xeon)."]}